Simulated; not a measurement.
{"formula": "Y12Ni6Ga", "space_group": "Im-3", "property": "electric field gradients and quadrupole couplings", "method": {"name": "r²SCAN", "program": "our DFT code", "known_error": "In our tests on 74 crystals, none a known magnet or with a U, 83 quadrupole couplings lay typically 10% from the measured ones, but small ones can be far off, and in four salts with nearly degenerate d orbitals Fe's Mössbauer splittings were mostly 1.6 to 3 times too large."}, "notes": ["The gradients are for atoms at rest. Vzz is the tensor's principal value of largest size. A coupling is the size of eQVzz/h, for the isotope's tabulated quadrupole moment Q (Stone, IAEA, INDC(NDS)-0833, 2021).", "The gradient at Ni is less sure than the known error says. In our repeats of gradients over 0.3 × 10²¹ V/m² that passed our other checks, our DFT code's and VASP's sizes differed by over a quarter at 17 of 48 sites of Ni and 12 of 44 of Ir, against 4% of all others.", "The gradients are those of the magnetic state, whose order, uneven filling of the orbitals or slight distortion can give a site a gradient or an asymmetry that the structure's symmetry forbids. Where it makes a site's atoms differ, the largest is given. An NQR line leaves out the hyperfine field of that order, which would split it."], "caution": "Some of these results are doubtful; see the notes after them.", "values": {"sites": {"Y": {"Vzz_1e21_V_per_m2": -3.48, "asymmetry": 0.47}, "Ni": {"Vzz_1e21_V_per_m2": -6.04, "asymmetry": 0.89, "Vzz_axis": "along ⟨100⟩", "isotope": "61Ni", "quadrupole_coupling_size_MHz": 23.7, "highest_NQR_line_MHz": 13.3}, "Ga": {"Vzz_1e21_V_per_m2": 0.0}}}, "structure": {"cell": {"a": 9.674}, "sites": [["Y", "24g", 0, 0.1877, 0.3014], ["Ni", "12e", 0.1212, 0, 0.5], ["Ga", "2a", 0, 0, 0]], "relaxed_in": "r²SCAN", "starting_structure": "a calculated one from the Alexandria database"}, "ground_state": {"method": "r²SCAN", "program": "our DFT code", "energy_above_hull_meV_per_atom": 6, "magnetic_order": "ferromagnetic", "kind_of_order_is_decided_in_this_method": false}, "notes_on_the_results": {"notes": ["By Löwdin's projections, Ni's d orbitals hold 8.90 electrons, and dxy + dx²−y² − (dxz + dyz)/2 − dz² is −0.02, with z along the axis of Vzz. These counts move charge from anions to cations, so they compare only between sites with like neighbours, and to about 0.03 electron. A positive imbalance makes Vzz more positive, but uneven p orbitals, which aren't counted, often outweigh it.", "At Y, a coarser mesh of k-points may change the gradient by up to a quarter, or by 0.04 × 10²¹ V/m² where it is small.", "Where the asymmetry is near 1, Vzz's sign and axis say little.", "The remaining notes are on the crystal's structure and ground state.", "The magnetic order is undecided, since the lowest states are too close to rank with confidence. DFT often gives a metal weak moments that the real one lacks, so this one's may not be real."]}, "run_times": {"this_property": ["Our DFT code, r²SCAN single point with electric field gradients, 2 runs (19 atoms, spin-polarised): 30 s (6×6×6 k-mesh) and 1.9 min (8×8×8 k-mesh) on 16 vCPUs.", "Our DFT code, r²SCAN single point (19 atoms, 6×6×6 k-mesh, spin-polarised): 30 s on 16 vCPUs (AMD EPYC).", "Together these used 46 vCPU-minutes."]}}